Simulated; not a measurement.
{"formula": "Hf4Co2AsP", "space_group": "Pm", "property": "magnetic ground state among collinear orders", "method": {"name": "r²SCAN", "program": "dft", "known_error": "On metals of V to Ni other than oxides and halides in our tests, it told rightly whether a magnet has a net moment or is an antiferromagnet in 82 of 96, made strong magnets' net moments 14% too large on average, and gave moments to 13 of 22 that have no magnetic order. Its competing phases and elements may have used any of our builds. Put on one zero, their energies agreed within 0.13 meV per atom in nine of ten, but about one magnetic run in fifty ended in another state."}, "notes": ["The values leave out spin–orbit coupling.", "r²SCAN puts the magnetic metals Cr, Fe and Co too low in energy beside many of their compounds, so one that has been made can seem unstable, most of all where that element is among its competing phases."], "values": {"magnetic_order": "none", "kind_of_order_is_decided_in_this_method": true, "net_moment_μB_per_formula_unit": 0.0}, "structure": {"cell": {"a": 5.214, "b": 3.609, "c": 7.436, "beta": 109.07}, "sites": [["Hf", "1a", 0, 0, 0], ["Hf", "1a", 0.4716, 0, 0.486], ["Hf", "1b", 0.0773, 0.5, 0.6556], ["Hf", "1b", 0.534, 0.5, 0.1209], ["Co", "1a", 0.4139, 0, 0.8519], ["Co", "1b", 0.1444, 0.5, 0.272], ["As", "1a", 0.9032, 0, 0.3558], ["P", "1b", 0.637, 0.5, 0.7756]], "relaxed_in": "r²SCAN", "starting_structure": "a calculated one from the Open Quantum Materials Database"}, "ground_state": {"method": "r²SCAN", "program": "dft", "energy_above_hull_meV_per_atom": 47}, "notes_on_the_results": {"notes": ["No lower state came from starting with parallel or opposed spins."]}}